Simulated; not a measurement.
{"property": "binding of a point defect to a dislocation", "host": "GaN", "host_structure": "wurtzite", "dislocation": "perfect basal screw dislocation", "burgers_vector": "1/3⟨11-20⟩, 3.18 Å long", "line": "⟨11-20⟩", "form": "shuffle set, in the middle of a six-membered ring (rings as seen along the line)", "defect": "Ca in place of Ga", "series": ["Substitutes for Ga, and its vacancy, at the perfect basal screw dislocation (shuffle set) in GaN, by defect", "Ca in place of Ga at the dislocations of GaN, by dislocation"], "definition": "The defect's energy in the perfect crystal less that at its best place found at the core, each over the same cell without it, so that a positive value means attraction. The defect is defined by the atoms added and removed, and may take any shape. The main value has the Fermi level at the middle of each method's own gap, and on each side the charge that HSE06 makes stable there, among those found. The cores' own bands keep their filling.", "cell": "A periodic cell of 576 atoms, 12.7 Å long along the line, has two straight dislocations of opposite sign. Each lies 16 Å from the nearest other, and the cell was strained to cancel its mean stress, except along the line. They were begun undissociated, and the cell is too small for widely split partials. One dislocation takes the defect.", "method": "Plane-wave PAW DFT in our DFT code, at 0 K, with no vibrations or spin–orbit coupling. Every run has a cutoff of 330 eV (the middle of its fade, and below the program's default for many elements) and Gaussian smearing of 0.01 eV. r²SCAN relaxed the structures, at its own lattice. The values in HSE06 and a dielectric-dependent r²SCAN hybrid (18.4% exact exchange, which is 1/ε∞ in r²SCAN) are single points on those. Each supercell's energy follows our DFT code's search for lower electronic states, magnetic ones included. The reference is a perfect supercell of 576 atoms with the same length along the line. Forces are under 0.02 eV/Å, at the k-point (¼, ¼, ¼). Charged cells have Kumagai and Oba's correction, with r²SCAN's static permittivity (a mean of 9.9), and the two cells are aligned by the potential at the atoms farthest from the cores. A charge counts only where our own test finds its carriers bound to the defect, and not spread through the cell or along a core. A carrier that only a hybrid's own relaxation would trap is missed.", "search": "At the core the learned potential PET-MAD made 57 relaxations, from unlike sites and from random leaps. At each charge of the main search another learned potential relaxed 35 starts. DFT relaxed 14 structures: the lowest of those and some sites picked for their strain or bonding, and at other charges its own lowest and some with a bond opened. The perfect crystal was searched likewise, with 3 in DFT.", "known_errors": "This kind of calculation missed its small check against measurements. In Si, r²SCAN binds neutral O 44% and neutral B 90% more strongly than measured, and neutral Au 53% more weakly, though measurements average over sites. A weaker check of sites, mostly against images of nitride alloys, passed with 9 of 10: in eight cases in GaN, AlN and diamond (four from one experiment) r²SCAN puts the solute on the observed side of the core, as its size alone would, and in GaN it picks the dislocation that gathers more Al, but not the one that gathers more Mg. Binding energies in other hosts, and the charge levels, are unchecked. In 15 repeats, a cell with 1.8 times the atoms changed r²SCAN's binding by 0.025 eV (3%) on average, and by up to 0.08 eV (20%) for a charged dopant in GaAs. In 5, a longer line changed it by 0.016 eV (1%) on average. In 29 random cases, two searches from different seeds, one twice as wide and neither with exchanges of atoms, gave main values within 0.05 eV in 25. For a vacancy and an interstitial in SiC they differed by 0.6 and 0.7 eV (19 and 66%). In 6 cases the energy at some charge differed by over 0.1 eV, so the other charges and the levels are less sure. On 67 bindings in 14 semiconductors, r²SCAN in VASP differed by 0.024 eV (2%) on average, and at most by 0.18 eV (43%), for Cu in InP. That leaves out five in which VASP ended in another spin state, and those in which it gave no value. In 58 tests of r²SCAN, PBEsol and RPBE on small cells, these settings gave forces within 0.5% of those at 600 eV with the default cores.", "charge": {"at_the_core": -1, "in_the_perfect_crystal": -1}, "binding_energy_eV": {"r²SCAN": 1.77, "HSE06": 1.76, "dielectric-dependent r²SCAN hybrid": 1.84}, "agreement": "All find attraction. They span 0.08 eV, or 4% of their mean size.", "by_charge": {"+1": {"r²SCAN at the core": "leaves holes in a band", "r²SCAN in the perfect crystal": "leaves holes in a band"}, "0": {"r²SCAN at the core": "5 N + 1 Ga at 2.28–2.83 Å, 1.0 μB", "r²SCAN in the perfect crystal": "4 N at 2.22–2.24 Å, 1.0 μB", "binding_eV": {"r²SCAN": 1.97, "HSE06": 1.99}}, "−1": {"r²SCAN at the core": "4 N + 1 Ga at 2.27–2.83 Å, 0.0 μB", "r²SCAN in the perfect crystal": "4 N at 2.22–2.24 Å, 0.0 μB", "binding_eV": {"r²SCAN": 1.77, "HSE06": 1.76}}}, "charge_levels": {"about": "Transitions between the charges that count, in eV above the perfect crystal's valence edge, so with no shallow, hydrogen-like ones. HSE06 has only the charges that r²SCAN makes stable in or near its gap, at the core or in the crystal. The core's are given only within the window in which the clean core stays neutral, as judged by the clean array's bands and by opening a bond to trap two carriers, with like trials of one. Here it's narrowed by a deeper trap, which separate runs found by relaxing a guest's charged form without the guest.", "r²SCAN": {"crystal's_gap": 2.37, "in_the_perfect_crystal": {"0/−1": 0.19}, "window": [0.16, 2.15], "at_the_core": {"0/−1": 0.4}, "binding_eV_with_the_Fermi_level_at_the_window's_ends": [1.97, 1.77]}, "HSE06": {"crystal's_gap": 3.21, "in_the_perfect_crystal": {"0/−1": 0.31}, "window": [0.24, 2.98], "at_the_core": {"0/−1": 0.54}, "binding_eV_with_the_Fermi_level_at_the_window's_ends": [1.99, 1.76]}}, "by_place": {"about": "r²SCAN's binding at each unlike place that it relaxed, with the charge −1 there and in the perfect crystal.", "columns": ["x from the core's middle (Å)", "y", "the clean site's volume (% over the crystal's)", "nearest atoms", "binding (eV)"], "rows": [[0.9, -0.8, 2.1, "4 N + 1 Ga at 2.27–2.83 Å", 1.77], [-0.7, 1.7, 2.1, "5 N + 1 Ga at 2.27–2.79 Å", 1.44], [-1.8, -0.7, 0.2, "5 N + 1 Ga at 2.23–2.78 Å", 1.43], [1.9, 1.7, -0.8, "4 N at 2.22–2.38 Å", 0.64], [-9.1, 6.9, 0.0, "4 N at 2.22–2.24 Å", 0.01, "between the dislocations"]]}, "structures_in_r²SCAN": {"about": "Of the main states. Atoms are given in Å from the guest, with z along the line, and at the core y normal to (0001). The crystal's nearest neighbours are 1.95 Å apart. A Löwdin charge depends on its basis, and suits only a comparison of the two places.", "clean_core": {"period_ang": 3.18, "in_6.37_ang_of_line": {"rings_of_3_4_5_or_7_atoms": {}, "atoms_without_their_four_usual_neighbours": {}}, "shortest_and_longest_bonds_ang": {"Ga–N": [1.9, 2.14]}, "least_and_greatest_bond_angle_deg": [91, 130]}, "at_the_core": {"ang_from_the_core's_middle": 1.2, "clean_site's_Voronoi_volume_percent_over_the_crystal's": 2.1, "clean_site's_neighbours": {"N": 4}, "electron's_potential_energy_at_the_clean_site_over_the_far_atoms'_eV": -0.34, "nearest_atoms": "4 N + 1 Ga at 2.27–2.83 Å", "ang_off_its_site": 0.1, "host_atoms_that_moved_over_0.3_bonds": 0, "Lowdin_charge_e": 1.84, "moment_added_to_the_cell_muB": 0.0, "charge_correction_eV": 0.08, "atoms": ["Ca 0.00 0.00 0.00", "N 1.24 -0.68 1.78", "N 1.16 -0.74 -1.83", "N -1.95 -0.70 -1.03", "N 0.07 2.17 0.84", "Ga -2.79 0.03 0.49", "N -1.63 -0.61 2.25", "Ga 1.02 2.64 -0.81", "N 0.04 1.91 -2.40", "Ga 1.10 -2.55 1.43", "N 0.10 -3.17 -0.25", "Ga 0.17 0.03 3.19", "Ga -1.77 -2.58 -0.71", "Ga 2.87 -0.02 -1.44", "Ga 0.08 -0.05 -3.24", "N -2.73 1.95 -0.08", "Ga 1.08 -2.61 -1.84", "Ga -1.72 2.63 1.40", "Ga 2.95 0.01 1.82"]}, "in_the_perfect_crystal": {"nearest_atoms": "4 N at 2.22–2.24 Å", "ang_off_its_site": 0.05, "host_atoms_that_moved_over_0.3_bonds": 0, "Lowdin_charge_e": 1.83, "moment_added_to_the_cell_muB": 0.0, "charge_correction_eV": 0.08, "atoms": ["Ca 0.00 0.00 0.00", "N -1.07 -0.68 1.82", "N -1.07 -0.68 -1.82", "N 2.12 -0.68 0.00", "N -0.01 2.24 0.00", "N -0.01 -3.13 0.00", "Ga 1.89 -2.56 0.00", "Ga -0.96 -2.56 -1.63", "Ga -0.96 -2.56 1.64", "Ga -0.03 0.04 -3.22", "Ga -0.03 0.04 3.22", "Ga 2.81 0.04 -1.60", "Ga 2.81 0.04 1.60", "Ga -2.80 0.04 -1.63", "Ga -2.80 0.04 1.63", "Ga 1.84 2.68 0.00", "Ga -0.93 2.68 -1.59", "Ga -0.93 2.68 1.60"]}}, "run_times": ["r²SCAN relaxation of the host alone in the dipole's cell, with a search for lower electronic states, in our DFT code (576 atoms): 417 s on 32 vCPUs (AMD EPYC).", "a search of a defect's sites and shapes, with the learned potential PET-MAD, 2 runs (576 atoms): 194 to 265 s each on 16 vCPUs (AMD EPYC).", "r²SCAN relaxation of the defect in the dipole's cell, with a search for lower electronic states, in our DFT code, 14 runs (576 atoms): 29 to 177 s each on one H100.", "relaxations with a learned potential, and not DFT, 6 runs (576 atoms): 3 to 11 s each on one shared H100.", "HSE06 single point of the defect in the dipole's cell, with a search for lower electronic states, in our DFT code, 2 runs (576 atoms): 62 to 240 s each on one H100.", "HSE06 single point of the host alone in the dipole's cell, with a search for lower electronic states, in our DFT code (576 atoms): 57 s on one H200.", "r²SCAN relaxation of carriers that the clean core traps, in the dipole's cell, with a search for lower electronic states, in our DFT code, 4 runs (576 atoms): 450 to 2,179 s each on 32 vCPUs (AMD EPYC, Intel Xeon).", "dielectric-dependent r²SCAN hybrid single point of the defect in the dipole's cell, with a search for lower electronic states, in our DFT code (576 atoms): 77 s on one H100.", "dielectric-dependent r²SCAN hybrid single point of the host alone in the dipole's cell, with a search for lower electronic states, in our DFT code (576 atoms): 71 s on one H200.", "r²SCAN relaxation of the host alone in the perfect supercell, with a search for lower electronic states, in our DFT code (576 atoms): 513 s on 32 vCPUs (AMD EPYC).", "r²SCAN relaxation of the defect in the perfect supercell, with a search for lower electronic states, in our DFT code, 3 runs (576 atoms): 29 to 236 s each on one H100.", "HSE06 single point of the defect in the perfect supercell, with a search for lower electronic states, in our DFT code, 2 runs (576 atoms): 62 to 117 s each on one H100.", "HSE06 single point of the host alone in the perfect supercell, with a search for lower electronic states, in our DFT code (576 atoms): 57 s on one H200.", "dielectric-dependent r²SCAN hybrid single point of the defect in the perfect supercell, with a search for lower electronic states, in our DFT code (576 atoms): 77 s on one H100.", "dielectric-dependent r²SCAN hybrid single point of the host alone in the perfect supercell, with a search for lower electronic states, in our DFT code (576 atoms): 70 s on one H200."]}